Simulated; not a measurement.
{"step": "SiH3CH3* → SiH2CH3* + H*", "covered_by": "CH3*, 12 in the cell, or 7.8 a nm²", "face": "NbSi₂(10-12)", "about": "Part of a network of reactions for the thermal atomic layer deposition of NbSi2 on itself. The slab was cut from the crystal at rev-vdW-DF2's lattice (a = 4.810, c = 6.607 Å), and is 7.6 Å thick, with its lowest 52% of atoms held and Si outermost. In rev-vdW-DF2 it had the lowest surface energy, by only 1 to 3%, of 24 endings of 6 low-index faces that aren't polar, each in its smallest cell, at chemical potentials midway between those of the film's equilibria with its two neighbouring solids. In rev-vdW-DF2's tests of this slab with Cl, CO and an adatom, a finer k-mesh than the energies' moved an energy of adsorption by up to 0.006 eV (0.5%), a wider cell (where the site was the same) by 0.01 eV (1.0%), and more held layers by 0.03 eV (2.5%), where the percentages are of those energies' mean size.", "method": "Plane-wave PAW DFT in our DFT code. rev-vdW-DF2 made the structures and vibrations, from starts that learned potentials proposed, and r²SCAN+rVV10, optB88-vdW and RPBE are single points on those structures. optB88-vdW is close kin to rev-vdW-DF2, so their agreement shows little. RPBE has no dispersion, so it binds large fragments too weakly, to the slab and to each other. A star marks what is adsorbed. Energies are electronic, with no zero-point energy unless they say so. PET-MAD ran with D3 dispersion. The slab is Nb27Si60, with its lowest 45 atoms held, in a cell of 1.53 nm² by 25 Å, with a dipole correction. Its k-mesh is 2×2 shifted for structures and 3×3 shifted for energies, which are extrapolated from a Gaussian smearing of 0.2 eV. Each energy had a search for lower electronic states. rev-vdW-DF2's also tested for a magnet, and the other methods have spin only where it found one. In a bond or a structure the slab's atoms are marked (s) and the layer's (l), and z is from the slab's highest atom under the layer alone. Atoms count as bonded within 1.22 times the sum of their covalent radii plus 0.1 Å, and hollows of different stacking aren't told apart. Wavenumbers are with the slab held still, so by the reduced mass the stretch of a bond to one of its atoms is too low, by up to about half where that atom is much the lighter. The layer is held still too, so the stretch of a heavy atom's bond to one of its light atoms can be several times too low. The layer's copies are spectators, and whatever the equation names is added to them. Every structure has that same count, which stay whole on the slab but are arranged anew, and its energy is taken against the layer alone, as its own search arranged it, which needn't be the lowest way. What is added can squeeze the spectators into the rest of a small cell, which can cost more than on a wide face at this coverage. Only a metal atom that is added, bare or in a complex, may bond to spectators, and not if one of its ligands is their like. Any other bond to one counts as another species, and so as another step. Whether such a layer would form, or last at a process's temperature, isn't tested here. Each reactant and product is at its lowest found, in a cell of its own with the whole layer. But SiH3CH3* was sought by landing the free molecule, so a lower form may lie behind a barrier. A path may pass through such a form, and the values still count from the given one.", "the_layer_alone_in_rev-vdW-DF2": {"copies_by_their_bonds": {"C to 1 Si": 6, "C to 1 Nb and 1 Si; H to 1 Nb": 5, "C to 1 Nb": 1}, "it_rebuilds_the_face": "It moves atoms of the slab by up to about 1.5 Å."}, "search": "The learned potential PET-MAD began 18 scans and 40 guesses with the bonds half made, tried tops in 64 further arrangements of the spectators, and refined the lowest. Another search began from a low pose of SiH3CH3* that DFT had relaxed. DFT tried only the lowest few paths, and a lower one may exist. Moves between sites, of the spectators too, are taken to be faster than the step.", "known_errors": ["Against 15 barriers of small molecules on Ru, Rh, Ir and NiAl, derived from measurements (three are those of functionals that match molecular beams, one of them RPBE), the mean absolute error was 0.41 eV (46% of the mean size) in rev-vdW-DF2, 0.50 (55%) in r²SCAN+rVV10, 0.35 (39%) in optB88-vdW and 0.16 (18%) in RPBE. On average rev-vdW-DF2 put the 7 from the gas 0.56 eV (77%) too low, the 5 splittings on the surface 0.29 eV (31%) too low and the 3 recombinations 0.28 eV (22%) too high. In rev-vdW-DF2, 29 differences between them of over 0.2 eV (0.87 on average) were 58% off, and 86% had the right sign. So rev-vdW-DF2 missed our pass mark (0.2 eV and 25%, with differences under 50% off and 85% right in sign). RPBE met it. Trends between faces are barely tested. No measured case had a halogen, a precursor or a large ligand, or was on Mo or a silicide.", "That check is of clean faces. Among spectators only two values were checked, water's binding among O on Ru and CO's barrier to burning among O on Rh (with 0.44 of a layer, against the measured 0.5), and the mean absolute error was 0.18 eV (20% of the mean size) in rev-vdW-DF2, 0.33 (37%) in r²SCAN+rVV10, 0.18 (21%) in optB88-vdW and 0.27 (30%) in RPBE. These are too few for a pass.", "A lower arrangement may exist. A fragment that is no step's reactant has seldom had such a start.", "Of 161 random states and tops on covered faces, a search twice as long from another seed found one lower by over 0.1 eV for 29 (18%), by 1.12 eV at most, and only a higher one for 25. It found one for 1 of the 2 that had none.", "In 14 random cases with no spin in the narrower cells, VASP's r²SCAN+rVV10 gave the saddles' heights over their two ends within 0.008 eV of this program's on average (1.0% of their mean size), and 0.04 eV at worst."], "outcome": "The top is a saddle that was converged on DFT's forces, with a negative curvature along its mode. DFT relaxations from its two sides gave the structures before and after it. Those could stop at 0.05 eV/Å, so either may be a shelf and no true minimum.", "top_above_the_reactants_eV": {"covered": {"rev-vdW-DF2": 0.34, "r²SCAN+rVV10": 0.26, "optB88-vdW": 0.63, "RPBE": 1.16, "range": "0.90 eV, 151% of their mean size (0.37 eV without RPBE)"}, "clean": {"rev-vdW-DF2": 0.03, "r²SCAN+rVV10": 0.03, "optB88-vdW": 0.05, "RPBE": 0.04}}, "top_above_the_free_molecule_eV": {"covered": {"rev-vdW-DF2": 0.09, "r²SCAN+rVV10": 0.03, "optB88-vdW": 0.24, "RPBE": 1.27, "range": "1.24 eV, 304% of their mean size (0.21 eV without RPBE)", "signs": "too near zero to tell"}, "clean": {"rev-vdW-DF2": -0.82, "r²SCAN+rVV10": -0.88, "optB88-vdW": -0.65, "RPBE": -0.06}}, "top_above_the_products_eV": {"covered": {"rev-vdW-DF2": 0.62, "r²SCAN+rVV10": 0.48, "optB88-vdW": 0.54, "RPBE": 0.85, "range": "0.37 eV, 59% of their mean size (0.14 eV without RPBE)"}, "clean": {"rev-vdW-DF2": 0.72, "r²SCAN+rVV10": 0.81, "optB88-vdW": 0.65, "RPBE": 0.65}}, "reaction_energy_eV": {"covered": {"rev-vdW-DF2": -0.28, "r²SCAN+rVV10": -0.22, "optB88-vdW": 0.09, "RPBE": 0.31, "range": "0.59 eV, 262% of their mean size (0.37 eV without RPBE)", "signs": "differ"}, "clean": {"rev-vdW-DF2": -0.69, "r²SCAN+rVV10": -0.78, "optB88-vdW": -0.6, "RPBE": -0.62}}, "rise_of_the_top_from_the_clean_face_eV": {"rev-vdW-DF2": 0.91, "r²SCAN+rVV10": 0.9, "optB88-vdW": 0.89, "RPBE": 1.32, "range": "0.43 eV, 43% of their mean size (0.02 eV without RPBE)", "signs": "agree"}, "rates": {"about": "By transition-state theory, at kT/h over the highest in free energy of the top and the two sides, with no tunnelling, diffusion or count of equivalent paths. Where two fragments meet, a constant is per site, and is to be multiplied by both coverages. The adsorbate's atoms vibrate harmonically on a rigid slab, with imaginary modes and those under 50 cm⁻¹ raised to that, which understates the entropy of what is loosely bound. They leave out the layer's own vibrations and the entropy of its arrangements.", "°C": [200, 300, 400], "forward": {"rev-vdW-DF2_zero_point_change_to_the_top_eV": -0.06, "rev-vdW-DF2_prefactor_over_the_top_at_300_°C_per_s": "1.8e+10", "log10_rate_constant_per_s": {"rev-vdW-DF2": [7.3, 7.8, 8.1], "r²SCAN+rVV10": [8.2, 8.5, 8.8], "optB88-vdW": [4.2, 5.2, 5.9], "RPBE": [-1.4, 0.6, 2.0], "range": [9.6, 7.9, 6.8], "range_without_RPBE": [4.0, 3.3, 2.9]}}, "backward": {"rev-vdW-DF2_zero_point_change_to_the_top_eV": -0.03, "rev-vdW-DF2_prefactor_over_the_top_at_300_°C_per_s": "1.1e+13", "log10_rate_constant_per_s": {"rev-vdW-DF2": [6.7, 7.8, 8.6], "r²SCAN+rVV10": [8.2, 9.1, 9.7], "optB88-vdW": [7.5, 8.5, 9.2], "RPBE": [4.2, 5.8, 6.9], "range": [4.0, 3.3, 2.8], "range_without_RPBE": [1.5, 1.3, 1.1]}}, "from_the_gas": {"about": "Of an ideal gas that is trapped at every collision, and then either leaves or takes this step, on 15 sites a nm². It assumes a free way to where the path begins, which may be a ready hole in the layer, so the real chance may be orders of magnitude lower.", "collisions_per_site_and_s_at_10_Pa": [12000.0, 11000.0, 10000.0], "log10_chance_per_collision_if_the_way_in_is_free": {"rev-vdW-DF2": [-5.3, -5.1, -4.9], "r²SCAN+rVV10": [-4.6, -4.5, -4.4], "optB88-vdW": [-6.9, -6.4, -6.0], "RPBE": [-17.9, -15.5, -13.7], "range": [13.3, 11.0, 9.3], "range_without_RPBE": [2.3, 1.9, 1.6]}}}, "in_rev-vdW-DF2": {"apart": {"SiH3CH3*": "it lies clear of the slab", "SiH2CH3*": "Si to 2 Nb and 2 Si; H to 1 Nb (×2)", "H*": "H to 1 Nb and 1 Si"}, "along_the_path": {"before": {"eV_against_the_top_on_the_structures_mesh": -0.04, "parting_Si5–H7_Å": 1.75, "bonded": "Si to 2 Nb and 1 Si; H to 1 Nb (×2)"}, "top": {"eV_against_the_top_on_the_structures_mesh": 0.0, "parting_Si5–H7_Å": 2.13, "bonded": "Si to 2 Nb and 1 Si; H to 1 Nb (×2)"}, "after": {"eV_against_the_top_on_the_structures_mesh": -0.08, "parting_Si5–H7_Å": 2.79, "bonded": "Si to 2 Nb and 1 Si; H to 1 Nb and 1 Si; H to 1 Nb"}}, "at_the_top": {"bonds_to_the_slab_Å": {"Si5–Nb(s)": [2.67, 2.78], "Si5–Si(s)": [2.78], "H7–Nb(s)": [1.83], "H8–Nb(s)": [1.91]}, "own_bonds_Å": {"C1–H2": 1.1, "C1–H3": 1.1, "C1–H4": 1.1, "C1–Si5": 1.92, "Si5–H6": 1.51, "Si5–H8": 1.69}, "bader_charge_e": -0.65, "bader_charges_e": {"C1": -0.66, "H2": 0.0, "H3": -0.0, "H4": 0.0, "Si5": 1.61, "H6": -0.66, "H7": -0.35, "H8": -0.58}, "work_function_eV": {"the_layer_alone": 3.68, "with_it": 3.68}, "wavenumbers_cm-1": "292i 141 163 195 232 248 261 429 572 632 703 714 741 963 1208 1217 1391 1397 1443 1644 2062 2932 2999 3051", "to_the_nearest_spectators_Å": ["H3–H(l) 2.01", "H8–H(l) 2.13", "H2–H(l) 2.40"], "structure_Å": "C1 0.00 0.00 1.75; H2 -0.37 1.00 2.02; H3 -0.85 -0.60 1.41; H4 0.41 -0.45 2.66; Si5 1.45 0.28 0.52; H6 2.39 0.80 1.58; H7 3.04 -1.14 0.34; H8 1.12 1.86 0.03; Nb(s) 1.26 1.69 -1.87; Nb(s) 2.63 -1.09 -1.44; Si(s) 3.68 1.19 -0.86; H(l) -1.98 -1.89 0.36; H(l) 1.50 3.51 1.32; H(l) -2.58 1.75 1.48"}}, "notes": ["SiH3CH3* is bound differently on the clean face (Si to 2 Nb and 1 Si; H to 1 Nb (×2)), so the two faces' values are of unlike states.", "In RPBE the reactant lies above the free molecule at this structure, so barriers and rates from that state mean little there."], "doubts": ["The barrier to getting through the layer from the gas has no estimate here, and may be what limits this step.", "Some of these results are doubtful; see the notes after them."], "notes_on_the_results": {"doubts": ["SiH3CH3*, with the layer, moves an atom of the slab by about 1.44 Å, so it doesn't simply lie on the face as that was cut.", "SiH2CH3*, with the layer, moves an atom of the slab by about 1.71 Å, so it doesn't simply lie on the face as that was cut.", "In rev-vdW-DF2 2 of 6 starts of SiH2CH3* didn't stay as they were. The lowest of those became SiCH3* + 2 H*, 0.21 eV below the given state, which may be short-lived.", "H*, with the layer, moves an atom of the slab by about 1.4 Å, so it doesn't simply lie on the face as that was cut.", "The top, with the layer, moves an atom of the slab by about 1.54 Å, so it doesn't simply lie on the face as that was cut."]}, "run_times": ["a search for a fragment's layers with the learned potential PET-MAD (167 atoms): 6,294 s on 16 vCPUs (AMD EPYC).", "anneals by molecular dynamics, and relaxations with a learned potential, and not DFT (135 atoms): 96 s on one shared H100.", "relaxations with a learned potential, and not DFT (135 atoms): 2 s on one shared H100.", "rev-vdW-DF2 relaxation of a slab in our DFT code, 5 runs (135 atoms): 147 to 389 s each on 16 vCPUs (AMD EPYC, Intel Xeon).", "rev-vdW-DF2 single point on a slab in our DFT code, with a search for lower electronic states, 3 runs (135 to 143 atoms): 59 to 686 s each on 16 vCPUs (AMD EPYC, Intel Xeon).", "a search for a fragment's poses with the learned potential PET-MAD (95 atoms): 298 s on 16 vCPUs (Intel Xeon).", "a search for a step's saddles with the learned potential PET-MAD, 3 runs (95 to 143 atoms): 639 to 2,596 s each on 16 vCPUs (AMD EPYC, Intel Xeon).", "a search for a fragment's poses among spectators with the learned potential PET-MAD (143 atoms): 2,988 s on 16 vCPUs (Intel Xeon).", "rev-vdW-DF2 search for a saddle and its ends in our DFT code, with the learned potential PET-MAD choosing the steps, 2 runs (143 atoms): 532 to 1,055 s each on 16 vCPUs (AMD EPYC, Intel Xeon).", "r²SCAN+rVV10 single point on a slab in our DFT code, with a search for lower electronic states, 2 runs (135 to 143 atoms): 246 to 287 s each on 16 vCPUs (AMD EPYC, Intel Xeon).", "optB88-vdW single point on a slab in our DFT code, with a search for lower electronic states, 2 runs (135 to 143 atoms): 78 to 108 s each on 16 vCPUs (AMD EPYC, Intel Xeon).", "RPBE single point on a slab in our DFT code, with a search for lower electronic states, 2 runs (135 to 143 atoms): 50 to 64 s each on 16 vCPUs (AMD EPYC, Intel Xeon).", "rev-vdW-DF2 force constants of an adsorbate by finite differences in our DFT code, 2 runs (143 atoms): 643 to 825 s each on 16 vCPUs (Intel Xeon)."]}